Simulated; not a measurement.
{"formula": "CaV2(HPO4)(PO4)2", "space_group": "P2_1/c", "property": "magnetic ground state among collinear orders", "method": {"name": "r²SCAN+U (U = 1 eV on V)", "program": "dft", "known_error": "On oxides and halides with a U in our tests, it told rightly whether a magnet has a net moment or is an antiferromagnet in 158 of 184, missed measured ordered moments by 0.3 μB on average, and gave an order to 10 of 11 that really have none. Its competing phases and elements may have used any of our builds. Put on one zero, their energies agreed within 0.13 meV per atom in nine of ten, but about one magnetic run in fifty ended in another state."}, "notes": ["The moments are spins alone, and a site's is that within a sphere whose radius is about 0.4 of its atom's shortest bond.", "A label such as V1 counts that element's sites, in the structure's order.", "In our tests on oxides, the gap in r²SCAN with a U missed measured ones by 0.5 eV on average, and was about as often too wide as too narrow."], "caution": "Some of these results are doubtful; see the notes after them.", "structure": {"cell": {"a": 6.353, "b": 20.133, "c": 8.951, "beta": 133.67}, "sites": [["Ca", "4e", 0.2095, 0.0785, 0.064], ["V", "4e", 0.336, 0.0973, 0.7366], ["V", "4e", 0.345, 0.7093, 0.4079], ["H", "4e", 0.3292, 0.0672, 0.4166], ["P", "4e", 0.1435, 0.2488, 0.0848], ["P", "4e", 0.1637, 0.5496, 0.2832], ["P", "4e", 0.2931, 0.6231, 0.88], ["O", "4e", 0.0149, 0.1052, 0.7235], ["O", "4e", 0.0083, 0.7029, 0.3775], ["O", "4e", 0.0497, 0.5208, 0.3727], ["O", "4e", 0.0766, 0.7102, 0.1097], ["O", "4e", 0.0928, 0.0788, 0.4293], ["O", "4e", 0.3189, 0.6022, 0.727], ["O", "4e", 0.3225, 0.2017, 0.0726], ["O", "4e", 0.3397, 0.5001, 0.2743], ["O", "4e", 0.3536, 0.1995, 0.7657], ["O", "4e", 0.3783, 0.6934, 0.949], ["O", "4e", 0.3922, 0.6055, 0.4333], ["O", "4e", 0.5054, 0.5757, 0.0737]], "relaxed_in": "r²SCAN+U (U = 1 eV on V)", "starting_structure": "a calculated one from the Materials Project"}, "values": {"magnetic_order": "antiferromagnetic", "kind_of_order_is_decided_in_this_method": true, "net_moment_μB_per_formula_unit": 0.0, "site_moments_μB": {"V1": [1.56, -1.56], "V2": [1.52, -1.52]}, "list_of_orders": [{"order": "the ground state's order (spins opposed in all of the V1–V2 pairs at 3.23 Å, all at 4.76 Å, all of the V2–V2 pairs at 4.77 Å and all of the V1–V1 pairs at 5.15 Å)", "energy_meV_per_magnetic_atom": -2.6}, {"order": "spins opposed in all of the V1–V2 pairs at 3.23 Å, all at 4.76 Å, all of the V2–V2 pairs at 4.77 Å and none of the V1–V1 pairs at 5.15 Å", "energy_meV_per_magnetic_atom": -2.1}, {"order": "spins opposed in all of the V1–V2 pairs at 3.23 Å, none at 4.76 Å, none of the V2–V2 pairs at 4.77 Å and all of the V1–V1 pairs at 5.15 Å", "energy_meV_per_magnetic_atom": -2.0}, {"order": "parallel spins", "energy_meV_per_magnetic_atom": 0}]}, "ground_state": {"method": "r²SCAN+U", "program": "dft", "energy_above_hull_meV_per_atom": 2}, "notes_on_the_results": {"notes": ["By their coarse meshes of k-points, the list's energies can be several meV off.", "Spins are opposed in all of the V1–V2 pairs at 3.23 Å. The spins form alternating (010) layers, 1.6 to 3.9 Å apart.", "This is the lowest state found from 45 collinear starts. The list's distances and energies, per V, are from rougher runs with fewer k-points, on the structure relaxed from parallel spins. With the full k-points, and relaxed only where that promised a gain, this state lies 2.6 meV per V below parallel spins. Relaxing this order promised next to no gain, so its structure is the one to which the parallel start relaxed. The list leaves out further states, from −2.0 up.", "The electrons with a U may settle in several states, and this is the lowest that a search found in this cell."]}}